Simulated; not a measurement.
{"formula": "SrMg4Pd", "space_group": "Pmma", "property": "plasma frequency and Fermi velocity", "method": {"name": "r²SCAN", "program": "The DFT code and BoltzTraP2 26.3.1", "known_error": "In our tests on 28 metals, its plasma frequencies missed the measured ones by 13% in the median and were mostly too high, most of all in the magnets Fe and FeSn, at 1.7 and 2.6 times the measured."}, "notes": ["BoltzTraP2 interpolated the bands from 2112 irreducible k-points. The sums over the Fermi surface are at 300 K, without spin–orbit coupling. The plasma frequency is Drude's, unscreened. All electrons are taken to have one mean free path λ, which isn't calculated. Correlations that make electrons heavier are left out."], "values": {"plasma_frequency_eV": 4.68, "rms_fermi_velocity_1e5_m_per_s": 6.31, "resistivity_times_mean_free_path_1e-16_ohm_m2": 15.2, "lowest_plasma_frequency_eV": 3.93, "highest_plasma_frequency_eV": 5.12, "resistivity_times_mean_free_path_along_best_axis_1e-16_ohm_m2": 13.3, "resistivity_times_mean_free_path_along_worst_axis_1e-16_ohm_m2": 21.1}, "structure": {"cell": {"a": 8.824, "b": 4.324, "c": 7.85}, "sites": [["Sr", "2e", 0.25, 0, 0.4075], ["Mg", "2a", 0, 0, 0], ["Mg", "2f", 0.25, 0.5, 0.0388], ["Mg", "4j", 0.0674, 0.5, 0.7117], ["Pd", "2e", 0.25, 0, 0.8104]], "relaxed_in": "r²SCAN", "starting_structure": "a calculated one from the Open Quantum Materials Database"}, "ground_state": {"method": "r²SCAN", "program": "dft", "energy_above_hull_meV_per_atom": 3, "magnetic_order": "none"}, "notes_on_the_results": {"notes": ["The plasma frequency is 5.12 eV along a, 4.92 along b and 3.93 along c, with a root mean square of 4.68. On their own k-mesh, these sums have 0.53 states per eV and atom at the Fermi level.", "The resistivity times λ is 13.3 × 10⁻¹⁶ Ω m² along a, 13.3 along b and 21.1 along c, with a harmonic mean of 15.2."]}, "run_times": {"this_property": ["r²SCAN single point with band energies, 10 runs (12 atoms, 160 k-points): from 12 s (bands at 60 k-points) to 40 s (bands at 1,056 k-points) on 16 vCPUs (AMD EPYC), summing to 3.8 min.", "BoltzTraP2, band interpolation and Boltzmann transport, 5 runs (12 atoms, 8 bands): from 7 s (60 irreducible k-points) to 38 s (2,112 irreducible k-points) on 4 vCPUs (AMD EPYC), summing to 74 s.", "Together these used 65 vCPU-minutes."]}}